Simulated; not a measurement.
{"formula": "Ba2Sn", "space_group": "Fm-3m", "property": "barrier to an ion's migration", "of": {"ion": "Ba", "charge": 2, "mechanism": "vacancy", "path": "the easiest"}, "method": {"name": "r²SCAN in a supercell, on paths from nudged elastic bands in the learned potential PET-MAD", "program": "The DFT code, with UPET 0.3.1 and ASE 3.30 for the paths", "known_error": "For doubly charged ions in crystals without moments we have compared only four barriers with measurements, which plain r²SCAN missed by 0.1 to 0.3 eV, three of them too low."}, "notes": ["The barrier is the least energy, above the lowest form of one isolated vacancy, at which the hops that were found join into an endless path. The energy to make the vacancy, its binding to other defects, and zero-point motion are left out.", "The supercell has 48 atoms and repeats every 14.6 Å, with the crystal's lattice held. The vacancy is made by removing Ba²⁺, against a uniform background charge, so no polaron goes with it.", "The potential's own figures and the neighbours at the saddle come from structures that the learned potential PET-MAD relaxed and DFT didn't. The potential was trained on r²SCAN, and has no notion of charge.", "The search follows a limited number of forms and hops, and can miss a lower path.", "Fixed settings of the search for hops, unless a run says otherwise: BFGS relaxes the defect's forms to 0.015 eV/Å or for 150 steps, whichever comes first. Each hop is first relaxed halfway along, in up to 5 of the roomiest ways past the atoms in between. Only hops that may bear on a barrier, and a few more, get a band, by one of those ways. Another way gets one only if its middle lies below that band's top, so a lower way can be missed. A band starts with 5 to 9 images between its ends, and has springs of 1 eV/Å² and the improved tangent. FIRE moves it to 0.3 eV/Å or for 25 steps, and then, with its top image climbing and looser limits for the others, to 0.04 eV/Å or for 80 steps. A band that passes a resting place is split there. A top image that hasn't settled is then moved on its own, by BFGS. A hop is given up if its ends relax to other places, if over 0.12 eV/Å is left on its top image, or if an atom jumps over 2.2 Å between images. In a larger cell BFGS relaxes each form and saddle to 0.01 eV/Å or for 110 steps, with a saddle kept from moving along its unstable mode, or along its band if none is found. It counts as lost there if its fastest atom's distance to one of its 4 nearest neighbours changes by over 0.3 Å. Any band still running 120 minutes into the search is stopped, and so is any relaxation at 180 minutes.", "Fixed settings of the denser bands in PET-MAD: up to 12 hops that still have no saddle, and may decide the easiest path or the barrier that was asked for, get such bands from two starts, and keep the lower. Those have 7 to 35 images between their ends, whatever number the run has set, and springs of 5 eV/Å². FIRE moves them whole for up to 250 steps, and only then do their top images climb, by BFGS. They are given up 220 minutes into the search, and in this potential the search's other two limits on time are 180 minutes longer than usual.", "Fixed settings of DFT's correction of a hop: it takes up to 10 quasi-Newton steps, which start from the potential's force constants and move no atom over 0.2 Å. They end once the next is predicted to change the energy by under 0.02 eV, or 0.06 after the last that is allowed, and that change is added. A saddle whose first forces reach 0.15 eV/Å (rms) is also tested by a step off it, if any step is left.", "The values leave out spin–orbit coupling."], "caution": "Some of these results are doubtful; see the notes after them.", "structure": {"cell": {"a": 8.425}, "sites": [["Ba", "8c", 0.25, 0.25, 0.25], ["Sn", "4a", 0, 0, 0]], "relaxed_in": "r²SCAN", "starting_structure": "a calculated one from the Alexandria database"}, "values": {"barrier_eV": 0.53, "path_crosses_the_crystal": "in all three directions", "hops_calculated_in_DFT": [{"between": "two Ba sites", "length_Å": 4.21, "direction": "along ⟨100⟩", "saddle_above_the_lowest_form_eV": 0.53}], "neighbours_of_the_moving_ion": {"at_the_limiting_saddle": "2 Sn at 3.39 Å and 8 Ba at 4.61 to 4.66 Å", "nearest_other_atom_there": "Sn at 5.19 Å", "nearest_Sn_there_had_they_not_moved": "2.98 Å", "nearest_Sn_when_it_is_on_its_lattice_site": "4 at 3.65 Å"}, "by_the_learned_potential_alone": {"barrier_without_size_correction_eV": 0.49, "energies_along_the_limiting_hop_without_size_correction_eV": [0.0, 0.1, 0.29, 0.43, 0.49, 0.44, 0.3, 0.11, 0.0], "limiting_hop_bows_by_Å": 0.0}}, "ground_state": {"method": "r²SCAN", "program": "dft", "energy_above_hull_meV_per_atom": 44, "magnetic_order": "none"}, "notes_on_the_results": {"notes": ["For the saddle, DFT's energy is that of a structure which the potential relaxed and DFT didn't, since DFT's forces on it were already small.", "The barrier isn't corrected for the strain between the defect and its periodic copies, which is often worth 0.1 eV. The potential's correction, from a cell of 192 atoms (23.8 Å), wasn't applied, since not every form and saddle could be followed into that cell. By a sum over point charges, the charge's interaction with its copies makes the barrier too high by about 0.4 eV divided by the static permittivity, which wasn't calculated.", "On the potential's vacancy and saddle, r²SCAN found forces of 0.04 eV/Å (rms). Relaxing the vacancy in r²SCAN moved atoms by up to 0.12 Å. That took 1 step for the vacancy.", "Of 2 candidate hops, the potential has a finished band for 1. Those with no finished band include one of 5.96 Å along ⟨110⟩, whose roughly relaxed middle lies at 1.67 eV.", "In the supercell the potential has 0.49 eV for the saddle that limits its own easiest path, and on the same structures, with no atom moved, a second potential, PET-OMat, has 0.46 eV.", "The remaining notes are on the crystal's structure and ground state.", "The crystal lies 44 meV per atom above another structure of this formula, one from the Materials Project in space group Pnma.", "In r²SCAN, a gap as narrow as this crystal's is often half the real one, or less."]}, "run_times": {"this_property": ["The learned potential PET-MAD, relaxations and nudged elastic bands for a vacancy's hops, then single points of the smaller cell in PET-OMat (47 atoms, at least 1 path, minima and saddles relaxed again with 191 atoms): 4.4 min on 16 vCPUs (AMD EPYC).", "The learned potential PET-MAD, finite-difference Hessian to precondition DFT's steps, 2 runs (47 atoms): 25 s each on 4 vCPUs (AMD EPYC).", "r²SCAN single point, 3 runs (47 atoms, 2 k-points, charged cell): 47 to 55 s each on 4 vCPUs (Intel Xeon), summing to 2.5 min.", "Together these used 84 vCPU-minutes."]}}